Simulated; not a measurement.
{"formula": "CuAuSb4", "space_group": "P2_1/c", "property": "Mössbauer parameters", "of": {"nucleus": "121Sb"}, "method": {"name": "r²SCAN", "program": "dft", "known_error": "In our tests its isomer shifts missed 16 measured ones by 0.5 mm/s on average, and its quadrupole couplings missed 83 measured ones of various elements, three of them Sb's, by 10% in the median."}, "notes": ["The parameters are for atoms at rest. Velocities are for the γ ray of 37.13 keV. The coupling is eQVzz, for the ground level's tabulated quadrupole moment Q of −543 mb (Stone, IAEA, INDC(NDS)-0833, 2021). A site's number counts its element's sites in the structure's order.", "The isomer shift is against InSb, from the density at the nucleus by a straight line that is fitted to the measured shifts of 16 sites. In our tests that line put InSb itself at +0.47 mm/s, and not at zero. How well it ranks similar crystals hasn't been tested.", "Spin–orbit coupling is left out, which can move the gradients at and beside Au and Sb. In our tests it moved some heavy elements' by next to nothing, and Bi's in Bi₂Se₃ by over half."], "caution": "Some of these results are doubtful; see the notes after them.", "structure": {"cell": {"a": 6.598, "b": 6.581, "c": 6.584, "beta": 89.87}, "sites": [["Cu", "2a", 0, 0, 0], ["Au", "2d", 0.5, 0, 0.5], ["Sb", "4e", 0.1166, 0.132, 0.6312], ["Sb", "4e", 0.3636, 0.6194, 0.6207]], "relaxed_in": "r²SCAN", "starting_structure": "a calculated one from the Alexandria database"}, "values": {"sites": {"Sb1": {"isomer_shift_mm_per_s": -2.11, "quadrupole_coupling_mm_per_s": 1.85, "Vzz_1e21_V_per_m2": -4.21, "asymmetry": 0.73, "Vzz_axis": "at 20° to its shortest bond (to Cu)"}, "Sb2": {"isomer_shift_mm_per_s": -1.96, "quadrupole_coupling_mm_per_s": -1.81, "Vzz_1e21_V_per_m2": 4.14, "asymmetry": 0.67, "Vzz_axis": "at 79° to its shortest bond (to Cu)"}}, "mean_isomer_shift_mm_per_s": -2.03}, "ground_state": {"method": "r²SCAN", "program": "dft", "energy_above_hull_meV_per_atom": 45, "magnetic_order": "none"}, "notes_on_the_results": {"notes": ["At Sb1, a coarser mesh of k-points changes the quadrupole coupling by 0.18 mm/s.", "At Sb2, a coarser mesh of k-points changes the quadrupole coupling by 0.19 mm/s.", "By Löwdin's projections, Sb1's valence shell holds 1.82 s and 3.37 p electrons, of which the p orbital along the axis of Vzz holds 1.18 electrons, and the two across it 1.09 each on average; Sb2's valence shell holds 1.81 s and 3.35 p electrons, of which the p orbital along the axis of Vzz holds 1.13 electrons, and the two across it 1.11 each on average. These counts move charge from anions to cations, so they compare only between sites with like neighbours, and to about 0.03 electron. In our tests an imbalance of under 0.2 electron followed the gradient poorly. In a few test crystals an s electron was worth about −19 mm/s of shift, and a p electron +1."]}, "run_times": {"this_property": ["r²SCAN single point with electric field gradients, 2 runs (12 atoms): 19 s (320 k-points) and 30 s (640 k-points) on 16 vCPUs (AMD EPYC).", "r²SCAN single point (12 atoms, 320 k-points): 25 s on 16 vCPUs (AMD EPYC).", "Together these used 20 vCPU-minutes."]}}